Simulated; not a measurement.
{"formula": "Ca2AlSi2", "space_group": "Immm", "property": "plasma frequency and Fermi velocity", "method": {"name": "r²SCAN", "program": "The DFT code and BoltzTraP2 26.3.1", "known_error": "In our tests on 28 metals, its plasma frequencies missed the measured ones by 13% in the median and were mostly too high, most of all in the magnets Fe and FeSn, at 1.7 and 2.6 times the measured."}, "notes": ["BoltzTraP2 interpolated the bands from 313 irreducible k-points. The sums over the Fermi surface are at 300 K, without spin–orbit coupling. The plasma frequency is Drude's, unscreened. All electrons are taken to have one mean free path λ, which isn't calculated. Correlations that make electrons heavier are left out."], "structure": {"cell": {"a": 4.117, "b": 5.706, "c": 9.23}, "sites": [["Ca", "4i", 0, 0, 0.2903], ["Al", "2b", 0, 0.5, 0.5], ["Si", "4g", 0, 0.2874, 0]], "relaxed_in": "r²SCAN", "starting_structure": "a calculated one from the Alexandria database"}, "values": {"plasma_frequency_eV": 3.87, "rms_fermi_velocity_1e5_m_per_s": 5.84, "resistivity_times_mean_free_path_1e-16_ohm_m2": 19.8, "lowest_plasma_frequency_eV": 2.0, "highest_plasma_frequency_eV": 4.81, "resistivity_times_mean_free_path_along_best_axis_1e-16_ohm_m2": 13.0, "resistivity_times_mean_free_path_along_worst_axis_1e-16_ohm_m2": 66.7}, "ground_state": {"method": "r²SCAN", "program": "dft", "energy_above_hull_meV_per_atom": 74, "magnetic_order": "none"}, "notes_on_the_results": {"notes": ["The plasma frequency is 4.81 eV along a, 4.21 along b and 2.00 along c, with a root mean square of 3.87. On their own k-mesh, these sums have 0.36 states per eV and atom at the Fermi level.", "The resistivity times λ is 13.0 × 10⁻¹⁶ Ω m² along a, 16.8 along b and 66.7 along c, with a harmonic mean of 19.8.", "The remaining notes are on the crystal's structure and ground state.", "Another structure of this formula, one from Alexandria in space group P4/mbm, lies 19 meV per atom below the crystal."]}, "run_times": {"this_property": ["r²SCAN single point with band energies, 3 runs (5 atoms, 480 k-points): from 7 s (bands at 313 k-points) to 36 s (bands at 320 k-points) on 4 vCPUs, summing to 59 s.", "BoltzTraP2, band interpolation and Boltzmann transport, 2 runs (5 atoms, 4 bands): 4 s (136 irreducible k-points) and 5 s (313 irreducible k-points) on 4 vCPUs.", "Together these used 4.5 vCPU-minutes."]}}